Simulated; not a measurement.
{"property": "core-level binding energies and their shifts (XPS)", "surface": "hydroxylated monoclinic HfO₂(-111), with 2.3 terminal OH and 2.3 bridging OH per nm²", "species": "What this step leaves on the surface.", "step": "First ligand exchange, on hydroxylated monoclinic HfO₂(-111), with 2.3 terminal OH and 2.3 bridging OH per nm²: SiMe₂(NMe₂)₂ binds at O–H and loses NMe₂ as HNMe₂", "equation": "O–H* + SiMe₂(NMe₂)₂ → O–SiMe₂(NMe₂)* + HNMe₂", "notation": "A star marks what is bound to the surface. Me is methyl and NMe₂ is dimethylamido.", "molecules": ["SiMe₂(NMe₂)₂, bis(dimethylamino)dimethylsilane", "HNMe₂, dimethylamine"], "structure_from": "r²SCAN+rVV10 in our DFT code relaxed it, after a search with a learned potential. In that functional the step's energy is -1.78 eV, where a negative one is downhill. That doesn't show that the step occurs, and the product may have lower forms.", "series": ["Core levels after a step on several surfaces: SiMe₂(NMe₂)₂ binds at X–H and loses NMe₂ as HNMe₂, changing the surface", "Core levels after a step on hydroxylated monoclinic HfO₂(-111), with 2.3 terminal OH and 2.3 bridging OH per nm²: SiMe₂L₂ binds at O–H and loses L as HL, changing the ligand L", "Core levels after a step on hydroxylated monoclinic HfO₂(-111), with 2.3 terminal OH and 2.3 bridging OH per nm²: a precursor of Si binds at O–H and loses NMe₂ as HNMe₂, changing the rest of the precursor"], "slab": "The slab was cut from the bulk crystal, with 3 trilayers, of which the lowest is held. Water was split on it, at places that were sought with the learned potential PET-MAD and ranked in r²SCAN+rVV10. Its back has the same ending, which is held too. Here its cell has 78 O, 36 Hf, 23 H, Si, 4 C and N in all, on 1.31 nm², which makes 0.76 of the added species per nm². A terminal OH can lean over to bridge two Hf at almost no change of energy, so an adsorbate can move it. On the like face of ZrO₂ every OH is bridging.", "definition": "A binding energy is the energy that takes one electron out of that atom's core shell, with the other electrons relaxed and the nuclei held, as in the main line of an X-ray photoelectron spectrum (XPS). It counts from the clean face's vacuum level, with the substrate's own lines held where they are on the clean face, as spectra are aligned in practice. A measured spectrum counts from the sample's Fermi level, and so lies several eV lower, so it's the distances between the lines here, the substrate's included, that compare with one. A shift is this line less the other, so that a positive one is a higher binding energy. Its initial-state part is the change in the depth of the shell's Kohn–Sham level without a hole, and its final-state part is the rest, which is negative where the hole is better screened. Satellites, multiplets and vibrations are left out.", "method": "Plane-wave PAW DFT in VASP 6.6.1, in r²SCAN, HSE06 and PBEsol, all on that one structure, with a cutoff of 450 eV, real-space projectors, Gaussian smearing of 0.05 eV, the Γ point, and the Coulomb kernel cut off across the vacuum. The PAW files are O, Hf_sv_GW, H, Si_GW, C and N_GW. Each energy is the difference of two self-consistent total energies, with and without the hole (ΔSCF). The hole is spherical and has no spin, and the rest of the core is frozen. The runs have no spin. The electron leaves the slab. Our own classical correction turns the thin slab, with a hole in every cell, into a thick solid with one hole. It treats the hole as a charge in a layered dielectric (after Komsa and Pasquarello, Phys. Rev. Lett. 110, 095505, 2013), whose permittivity is the slab's own answer to a field in r²SCAN. With a hole the bands' fillings are held, with few or no empty bands, so VASP's warnings of too few bands and of their order are expected. The energy is minimised until a step gains under 3 meV, or for at most 16 steps (twice, if those still gain over 30), in PBEsol from the ground state's orbitals, and then in each other functional from the last one's. That aims at the state which grows out of the ground state, though where the hole pulls an empty level down, electrons can drift into it. Charges are Bader's, from critic2, and count the hole's own. They're only a rough guide to a shift, since a hole makes its atom's basin swell, and the border between two atoms of one element moves easily. So a species' gain of Bader electrons overstates what the hole draws from the slab, most of all where its atom is bonded to the surface. A bond here is a distance within about 0.4 Å of the sum of two covalent radii. For H that is 0.3 Å, so a line's fragment may be named without an H that bridges to the surface.", "scale": "The calculation gives only differences, so each functional is made to match one measured line of each element, which no shift depends on: Si 2p3/2 at 107.1 eV in SiH4 gas (our estimate from the 107.3 eV that Ozaki et al., 2016 give for Si 2p, which we take for the doublet's centre); N 1s at 405.52 eV in NH3 gas (as given by Jana and Herbert, 2023); C 1s at 290.84 eV in CH4 gas (as given by Wang and Chong, 2025); Hf 4f7/2 at 14.2 eV from the Fermi level in hafnium (as given by the X-Ray Data Booklet), with HSE06 made to match r²SCAN on HfCl4 gas instead; O 1s at 539.9 eV in H2O gas (as given by Ozaki et al., 2016). ", "known_errors": "Our lab check was on OH, water and small molecules on oxides, half of them on TiO₂. r²SCAN missed 14 measured shifts between two lines of one element in one sample by 0.30 eV on average, or 11% of their mean size (HSE06 by 0.31 eV and PBEsol by 0.29 eV), and by 1.1 at most, and had the right sign in 14 of the 14 of 0.2 eV or more. It missed 4 distances between lines of unlike elements by 0.34 eV on average, or 0.16% (HSE06 by 0.26 eV and PBEsol by 0.53 eV), and by 0.5 at most. That met our own marks. It had no case like this one, with such a species on this sort of substrate, so these values' errors may be larger. A transition metal's own line in a compound is less sure: r²SCAN missed 6 measured shifts of Ti, Cr, Fe and Co between gases by 0.45 eV on average, or 18% (HSE06 by 0.30 eV). The scale of Hf is set in a metallic crystal, and carries over to other materials less well. On such scales r²SCAN's binding energies of gases were off from measurements by -0.1 to +0.1 eV for Sn, -1.2 to -0.3 eV for Ti, -1.1 to -0.3 eV for Cr, +0.3 to +0.4 eV for Fe and +0.2 to +0.9 eV for Co (at most 0.3%), and no other element was tested. A distance between such a line and another element's has that error too, and shifts between like compounds should be surer. On the molecules by which we chose the PAW files, r²SCAN's shifts differed on average from those of all-electron PySCF, whose whole core relaxes, by 0.18 eV for Si (7%; 6 molecules; 0.11 eV in the final-state part alone), 0.04 eV for N (1%; 8 molecules; 0.02 eV in the final-state part alone), 0.05 eV for C (1%; 10 molecules; 0.03 eV in the final-state part alone), 0.04 eV for Hf (2%; 3 molecules; 0.25 eV in the final-state part alone) and 0.03 eV for O (2%; 8 molecules; 0.05 eV in the final-state part alone). In tests on a few insulators and semiconductors, a line moved by 0.03 eV on average and 0.16 at most with the holes twice as far apart, at the same coverage (21 holes, in PBEsol); by 0.03 eV on average and 0.10 at most with a thicker slab (9 holes, in PBEsol); by 0.01 eV on average and 0.08 at most with a finer k-mesh (15 holes, in PBEsol); by 0.03 eV on average and 0.13 at most with a cutoff of 600 eV and exact projectors (9 holes, in r²SCAN). Between our thin slabs of one compound, the distance of the substrate's own lines from each other varies by up to about 0.4 eV (0.7 in SrTiO₃). No shift of a surface species from a free molecule was checked against measurements, and such a one also has the error of the face's vacuum level. The lines are for this coverage, and include the field of the species in the other cells. In three PBEsol tests outside metals, a quarter of the coverage moved a line by 0.14 to 0.37 eV, or 14 to 27% of the species' change to the vacuum level. A line also depends on its structure: bonds 0.02 Å shorter moved one molecule's Hf 4f by 0.22 eV.", "doubts_on_the_structure": ["Each line's atom is described by its bonds in the structure that was used."], "substrate": {"about": "Its own lines are of a hole on one atom near the clean slab's middle, which is only 5 Å under its outermost atoms, moved by their initial-state shifts to the mean of that element's atoms there.", "binding_energy_eV": {"Hf 4f7/2": {"r²SCAN": 21.33, "HSE06": 21.31, "PBEsol": 20.97}, "O 1s": {"r²SCAN": 535.2, "HSE06": 535.2, "PBEsol": 535.35}}, "standard_deviation_of_those_atoms'_levels_in_r²SCAN_eV": {"Hf": 0.05, "O": 0.21}, "electronic_permittivity_in_the_slab's_middle_in_r²SCAN": 4.5, "change_of_the_vacuum_level_from_the_clean_face's_in_r²SCAN_eV": -0.52}, "lines": [{"line": "Si 2p3/2", "atom": "Si1", "which_is": "Si in C4H12NSi, bonded to N and 2 C, and to O of the surface", "atoms_like_it_with_itself": 1, "bond_lengths_ang": {"N": [1.82], "C": [1.87, 1.87], "surface O": [1.62]}, "height_over_the_clean_face's_outermost_heavy_atom_ang": 1.1, "binding_energy_eV": {"r²SCAN": 106.02, "HSE06": 106.06, "PBEsol": 105.94}, "shifts": [{"from": "free SiMe2(NMe2)2's Si bonded to 2 N and 2 C", "eV": {"r²SCAN": 0.08, "HSE06": 0.09, "PBEsol": 0.04}, "initial-state_part_in_r²SCAN_eV": 1.08, "final-state_part_in_r²SCAN_eV": -1.0}], "in_r²SCAN": {"bader_charge_without_and_with_the_hole_e": [2.96, 2.46], "species'_gain_of_bader_electrons_with_the_hole": 0.3, "correction_for_the_hole's_images_already_included_eV": 2.74}}, {"line": "N 1s", "atom": "N2", "which_is": "N in C4H12NSi, bonded to 2 C and Si, and to Hf of the surface", "atoms_like_it_with_itself": 1, "bond_lengths_ang": {"C": [1.48, 1.49], "Si": [1.82], "surface Hf": [2.59]}, "height_over_the_clean_face's_outermost_heavy_atom_ang": 0.8, "binding_energy_eV": {"r²SCAN": 403.99, "HSE06": 404.06, "PBEsol": 404.1}, "shifts": [{"from": "free SiMe2(NMe2)2's N bonded to 2 C and Si", "eV": {"r²SCAN": 0.34, "HSE06": 0.38, "PBEsol": 0.29}, "initial-state_part_in_r²SCAN_eV": 1.7, "final-state_part_in_r²SCAN_eV": -1.36}], "in_r²SCAN": {"bader_charge_without_and_with_the_hole_e": [-1.48, -1.31], "species'_gain_of_bader_electrons_with_the_hole": 0.18, "correction_for_the_hole's_images_already_included_eV": 2.71}}, {"line": "C 1s", "atom": "C3", "which_is": "C in C4H12NSi, bonded to 3 H and Si", "atoms_like_it_with_itself": 2, "bond_lengths_ang": {"H": [1.09, 1.09, 1.09], "Si": [1.87]}, "height_over_the_clean_face's_outermost_heavy_atom_ang": 2.8, "binding_energy_eV": {"r²SCAN": 289.35, "HSE06": 289.38, "PBEsol": 289.38}, "shifts": [{"from": "free SiMe2(NMe2)2's C bonded to 3 H and Si", "eV": {"r²SCAN": -0.23, "HSE06": -0.22, "PBEsol": -0.26}, "initial-state_part_in_r²SCAN_eV": 0.59, "final-state_part_in_r²SCAN_eV": -0.82}], "in_r²SCAN": {"bader_charge_without_and_with_the_hole_e": [-0.69, -1.4], "species'_gain_of_bader_electrons_with_the_hole": 0.12, "range_of_the_like_atoms'_initial-state_shifts_from_this_one_eV": [0.0, 0.22], "correction_for_the_hole's_images_already_included_eV": 2.97}}, {"line": "C 1s", "atom": "C4", "which_is": "C in C4H12NSi, bonded to 3 H and N", "atoms_like_it_with_itself": 2, "bond_lengths_ang": {"H": [1.09, 1.09, 1.1], "N": [1.49]}, "height_over_the_clean_face's_outermost_heavy_atom_ang": 1.2, "binding_energy_eV": {"r²SCAN": 290.49, "HSE06": 290.53, "PBEsol": 290.43}, "shifts": [{"from": "free SiMe2(NMe2)2's C bonded to 3 H and N", "eV": {"r²SCAN": -0.55, "HSE06": -0.52, "PBEsol": -0.58}, "initial-state_part_in_r²SCAN_eV": 0.64, "final-state_part_in_r²SCAN_eV": -1.19}], "in_r²SCAN": {"bader_charge_without_and_with_the_hole_e": [0.28, -0.81], "species'_gain_of_bader_electrons_with_the_hole": 0.13, "range_of_the_like_atoms'_initial-state_shifts_from_this_one_eV": [0.0, 0.15], "correction_for_the_hole's_images_already_included_eV": 2.74}}, {"line": "Hf 4f7/2", "atom": "Hf5", "which_is": "surface Hf bonded to 6 O, and to N of the species", "atoms_like_it_with_itself": 1, "bond_lengths_ang": {"O": [2.07, 2.09, 2.15, 2.15, 2.15, 2.21], "species N": [2.59]}, "height_over_the_clean_face's_outermost_heavy_atom_ang": -1.6, "binding_energy_eV": {"r²SCAN": 21.52, "HSE06": 21.52, "PBEsol": 21.15}, "shifts": [{"from": "the substrate's own line", "eV": {"r²SCAN": 0.19, "HSE06": 0.22, "PBEsol": 0.17}, "initial-state_part_in_r²SCAN_eV": 0.16, "final-state_part_in_r²SCAN_eV": 0.03}], "in_r²SCAN": {"bader_charge_without_and_with_the_hole_e": [2.66, 2.77], "correction_for_the_hole's_images_already_included_eV": 2.39}}, {"line": "O 1s", "atom": "O6", "which_is": "surface O bonded to Hf, and to Si of the species", "atoms_like_it_with_itself": 1, "bond_lengths_ang": {"Hf": [2.04], "species Si": [1.62]}, "hydrogen_bonds": ["accepted from O, 2.09 Å from the H"], "height_over_the_clean_face's_outermost_heavy_atom_ang": 0.0, "binding_energy_eV": {"r²SCAN": 535.47, "HSE06": 535.43, "PBEsol": 535.56}, "shifts": [{"from": "the substrate's own line", "eV": {"r²SCAN": 0.27, "HSE06": 0.23, "PBEsol": 0.21}, "initial-state_part_in_r²SCAN_eV": -0.37, "final-state_part_in_r²SCAN_eV": 0.64}], "in_r²SCAN": {"bader_charge_without_and_with_the_hole_e": [-1.49, -0.86], "correction_for_the_hole's_images_already_included_eV": 2.57}}], "agreement_of_the_functionals": {"shifts_whose_sign_they_agree_on": 5, "shifts_whose_sign_they_disagree_on": 0, "other_shifts_within_0.1_eV_of_zero_in_one_or_more": 1, "their_mean_span": "0.06 eV, or 21% of the shifts' mean size"}, "clean_face's_top_atoms'_binding_energies_in_r²SCAN_eV": ["O bonded to H and Hf, 0.0 Å deep: 535.96", "Hf bonded to 7 O, 1.9 Å deep: 21.28", "Hf bonded to 7 O, 2.2 Å deep: 21.59", "O bonded to H and 2 Hf, 0.6 Å deep: 536.22", "O bonded to 3 Hf, 1.3 Å deep: 534.75", "O bonded to 3 Hf, 1.2 Å deep: 535.15", "Hf bonded to 6 O, 1.9 Å deep: 21.52", "O bonded to 4 Hf, 2.8 Å deep: 535.51", "O bonded to 3 Hf, 2.0 Å deep: 534.75", "O bonded to 3 Hf, 1.7 Å deep: 535.11", "O bonded to 3 Hf, 3.2 Å deep: 535.19"], "structure": {"about": "In Å, with z along the outward normal. The atoms with lines are numbered, and the rest of the species and the slab's nearest atoms follow.", "cell_ang": [[11.87, 0.0, 0.0], [-4.945, 11.033, 0.0], [0.0, 0.0, 25.0]], "atoms": ["Si1 0.00 0.00 0.00", "N2 0.83 1.60 -0.25", "C3 -0.76 -0.02 1.71", "C4 -0.14 2.66 0.13", "Hf5 1.76 1.84 -2.65", "O6 -1.22 -0.11 -1.07", "C 1.27 -1.38 -0.02", "H 1.61 -1.62 0.99", "H 0.80 -2.30 -0.39", "H 2.16 -1.15 -0.61", "H -1.12 -1.04 1.90", "H -1.62 0.65 1.79", "H -0.05 0.23 2.50", "C 2.00 1.74 0.65", "H 2.69 0.92 0.52", "H 1.68 1.79 1.70", "H 2.53 2.67 0.43", "H -1.05 2.58 -0.46", "H 0.30 3.64 -0.05", "H -0.39 2.57 1.19", "Hf -1.19 0.29 -3.07", "O 3.05 3.43 -3.02", "O 2.80 0.94 -4.22", "H -2.25 -1.91 -1.30", "O 0.00 1.91 -3.89", "O 0.90 -0.12 -2.63", "O 3.53 1.04 -1.73", "O 0.72 3.76 -2.30", "H 4.05 1.78 -1.32", "O 0.05 -3.70 -2.26", "O 3.31 -1.56 -2.85", "Hf 1.30 -2.14 -3.03", "O -2.29 2.13 -2.84", "O -2.12 4.74 -1.73", "O -3.18 -0.26 -3.02", "O 4.80 3.36 -1.07", "H -1.60 5.50 -1.34", "O -2.78 -2.63 -1.71", "Hf -1.07 3.73 -3.35", "O -0.81 -1.69 -3.74", "H 5.62 3.32 -0.58", "Hf 4.52 0.04 -3.34", "H -0.02 7.01 -0.58", "Hf 1.96 5.26 -3.04"]}, "run_times": ["the ground state of a slab in VASP, in PBEsol and then r²SCAN and then HSE06, with its answer to a field (143 atoms): 3,113 s on 16 vCPUs (AMD EPYC).", "a core hole of a slab in VASP, in PBEsol and then r²SCAN and then HSE06, 6 runs (143 atoms): 1,703 to 2,786 s each on 16 vCPUs (AMD EPYC, Intel Xeon)."]}